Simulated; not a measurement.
{"formula": "Rb2MgBr3Cl", "space_group": "Immm", "property": "relaxed structure and formation energy", "method": {"name": "r²SCAN+rVV10", "program": "dft"}, "notes": ["A learned potential took the relaxation's first steps, and DFT finished it. No distortion of lower symmetry was looked for, except any that an order of spins or orbitals brings, so the crystal may be unstable against one.", "The hull is built from a list of measured and predicted phases of these elements, in the same method. Most of those were relaxed by a learned potential and then loosely by DFT, which in a few left the potential's cell as it was.", "A label such as Br1 counts that element's sites, in the structure's order.", "The formation energy is relative to bcc Rb, hcp Mg, solid Br₂ and Cl₂ molecules.", "Our list of phases has no other structure of this formula, so none was compared.", "The gap of a halide in r²SCAN+rVV10 is typically 25 to 35% too narrow, by our tests."], "structure": {"cell": {"a": 4.971, "b": 5.255, "c": 16.954}, "sites": [["Rb", "4i", 0, 0, 0.3586], ["Mg", "2a", 0, 0, 0], ["Br", "2d", 0.5, 0, 0.5], ["Br", "4i", 0, 0, 0.1586], ["Cl", "2b", 0, 0.5, 0.5]], "relaxed_in": "r²SCAN+rVV10", "before_relaxation": {"source": "a calculated one from the Alexandria database", "space_group": "Immm", "cell": {"a": 5.093, "b": 5.389, "c": 17.265}, "sites": [["Rb", "4i", 0, 0, 0.3585], ["Mg", "2a", 0, 0, 0], ["Br", "2d", 0.5, 0, 0.5], ["Br", "4i", 0, 0, 0.1562], ["Cl", "2b", 0, 0.5, 0.5]]}}, "values": {"formation_energy_eV_per_atom": -2.003, "energy_above_hull_meV_per_atom": 7, "cohesive_energy_eV_per_atom": 3.32, "band_gap_eV": 4.84, "gap_is_direct": false, "least_direct_gap_eV": 5.01, "density_g_per_cm3": 3.53, "volume_Å3_per_atom": 31.64, "magnetic_order": "none", "dimensions_of_bonding": 3, "is_polar": false, "nearest_neighbours_Å": {"Mg–Cl": 2.49, "Mg–Br": 2.63, "Rb–Br": 3.39}, "neighbours": {"Rb": "7 Br (1 at 3.39, 2 at 3.45 and 4 at 3.63 Å) and 2 Cl at 3.56 Å", "Mg": "2 Cl at 2.49 Å and 4 Br (2 at 2.63 and 2 at 2.69 Å) [MgCl₂Br₄ octahedron]", "Br1": "2 Mg at 2.63 Å (180° apart) and 4 Rb at 3.45 Å", "Br2": "1 Mg at 2.69 Å and 5 Rb (1 at 3.39 and 4 at 3.63 Å)", "Cl": "2 Mg at 2.49 Å (180° apart) and 4 Rb at 3.56 Å"}, "lowest_mixture_of_other_formulas": [{"formula": "Rb2MgBr2Cl2", "space_group": "I4/mmm", "share_of_atoms": 0.5, "formation_energy_eV_per_atom": -2.127, "structure_is_from": "Alexandria"}, {"formula": "Rb4MgBr6", "space_group": "R-3c", "share_of_atoms": 0.262, "formation_energy_eV_per_atom": -1.931, "structure_is_from": "Alexandria"}, {"formula": "RbMgBr3", "space_group": "P6_3/mmc", "share_of_atoms": 0.238, "formation_energy_eV_per_atom": -1.848, "structure_is_by_analogy": true}], "energy_above_that_mixture_meV_per_atom": 7}, "notes_on_the_results": {"notes": ["Through its 4 Br and 2 Cl, Mg shares corners with 4 Mg (Mg–Cl/Br–Mg 180°). That count leaves out Rb.", "The relaxed crystal is itself among the listed phases, one from Alexandria.", "No moments survive from a start with parallel spins.", "The band gap is indirect, from the zone-boundary point k = (0.5, 0.5, 0) to Γ. The least direct gap lies at Γ. Here k is in the reciprocal axes of the conventional cell."], "on_the_method": {"known_error": "On compounds with a large volume per atom in our tests, it missed measured formation enthalpies by 0.06 eV per atom and volumes by 1.7% on average. Its competing phases and elements may have used any of our builds. Put on one zero, their energies agreed within 0.13 meV per atom in nine of ten, but about one magnetic run in fifty ended in another state."}}, "run_times": {"relaxation_and_ground_state": ["The learned potential PET-MAD, first guess at the structure, which DFT may not use (7 atoms): 15 s on 4 vCPUs (AMD EPYC).", "r²SCAN+rVV10 single point, 2 runs (7 atoms): 9 s (48 k-points, spin-polarised) and 15 s (200 k-points) on 4 vCPUs (Intel Xeon).", "r²SCAN+rVV10 relaxation (7 atoms, 48 k-points, 5 steps): 19 s on 4 vCPUs (Intel Xeon).", "r²SCAN+rVV10 single point with band energies, 2 runs (7 atoms, 48 k-points): 8 s (bands at 26 k-points) and 16 s (bands at 63 k-points) on 4 vCPUs (Intel Xeon).", "Together these used 5.5 vCPU-minutes."]}}